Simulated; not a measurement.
{"formula": "MgNiAl4O8", "space_group": "R3m", "property": "orbital make-up of the electronic states", "method": {"name": "r²SCAN+U (U = 2.4 eV on Ni), with Löwdin's projections of the states", "program": "our DFT code", "known_error": "In our tests on eleven compounds of Cr to Ni, VASP's U, which acts on other orbitals than our DFT code's, gave the d states 1 to 9 points more of the valence edge, in one made the lowest empty state another band's, and moved the d states' centre up by up to 0.4 eV and the anion's p down by up to 0.6 in the five where those were compared, while another choice of orbitals often changes a share by 10 to 60% of itself."}, "notes": ["Our DFT code projects the states on free atoms' orbitals, made orthogonal by Löwdin's method, and our own script averages over energy, so counts and shares are approximate.", "A shell's centre is the mean energy of the middle 80% of its filled states, over all its element's atoms, and its marks are the means around their 10% and 90% points. Its count includes its share of the bonds, so a formally empty shell has one too.", "What a shell has below the lowest energy that is counted, as in the 2s bands of N, O and F, is left out, so its count can be short.", "Energies are from the valence-band top, and states are counted down to −12 eV. A shell may have gaps between its marks, so its centre is a mean and needn't be a level. Weight in a distant band can pull a mark far out, and the centre too.", "The U lowers the filled states of the shell that it acts on and raises the empty ones, so these figures depend on its size.", "The shares of the highest filled and the lowest empty state are means over any states that are degenerate with them. Those within 0.3 eV can differ, since a flatter band nearby can outweigh that state.", "The rest of the states lies in shells that aren't named, such as most elements' outer s, or in no orbital, as between the atoms. At the lowest empty state it is so large that the named shells are a poor description. Most metals' empty p shells aren't projected on, so their neighbours' counts and shares take in part of that weight.", "The remaining notes are on the crystal's structure and ground state.", "In our tests on oxides of divalent Mn or Ni, the gap in r²SCAN with a U was mostly too narrow, by up to 1.8 eV.", "r²SCAN+U can choose the wrong magnetic order, or give one to a crystal that really has none."], "structure": {"cell": {"a": 5.691, "c": 14.063}, "sites": [["Mg", "3a", 0, 0, 0], ["Ni", "3a", 0, 0, 0.3759], ["Al", "3a", 0, 0, 0.7565], ["Al", "9b", 0.1624, 0.8376, 0.2114], ["O", "3a", 0, 0, 0.1376], ["O", "3a", 0, 0, 0.6229], ["O", "9b", 0.1612, 0.8388, 0.4693], ["O", "9b", 0.1797, 0.8203, 0.9494]], "relaxed_in": "r²SCAN+U (U = 2.4 eV on Ni)", "starting_structure": "a calculated one from the Alexandria database"}, "values": {"filled_shells": {"Ni 3d": {"electrons_per_atom": 8.2, "centre_eV": -2.28, "lower_mark_eV": -5.4, "upper_mark_eV": -0.7}, "Al 3p": {"electrons_per_atom": 0.7, "centre_eV": -4.87, "lower_mark_eV": -6.6, "upper_mark_eV": -2.8}, "O 2p": {"electrons_per_atom": 5.2, "centre_eV": -3.64, "lower_mark_eV": -6.2, "upper_mark_eV": -1.6}}, "shares_within_0.3_eV_of_the_valence_band_top_percent": {"O 2p": 66, "Ni 3d": 30, "Al 3p": 1, "the rest": 3}, "shares_within_0.3_eV_of_the_conduction_band_bottom_percent": {"Ni 3d": 78, "O 2p": 11, "Al 3p": 2, "the rest": 9}, "shares_of_the_highest_filled_state_percent": {"O 2p": 69, "Ni 3d": 29, "the rest": 2}, "shares_of_the_lowest_empty_state_percent": {"Al 3p": 3, "O 2p": 1, "the rest": 96}}, "ground_state": {"method": "r²SCAN+U", "program": "our DFT code", "energy_above_hull_meV_per_atom": 36, "magnetic_order": "antiferromagnetic"}, "run_times": {"this_property": ["Our DFT code, r²SCAN+U single point with density of states (28 atoms, 5×5×5 k-mesh, 12×12×12 k-mesh for the density of states, spin-polarised): 2.0 min on 16 vCPUs (AMD EPYC)."]}}